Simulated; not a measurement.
{"material": "amorphous SiO₂/largely crystalline HfO₂ with an oxide layer of 50% Nb and 50% Ta", "family": "dipole layers between amorphous silica and largely crystalline hafnia", "design": {"dopant": "Nb", "codopant": "Ta", "share": 50}, "added_cations_1e14_per_cm2": {"Nb": 3.63, "Ta": 3.63}, "method": "Learned potentials made this structure. NEP89 quenched the two films, and PET-MAD relaxed them, and then, with every mass set to 25 u, melted the middle of the stack at 5000 K, held it at 3200 K for 4.5 ps, cooled it to 1400 K in 9 ps and then to 100 K, and relaxed it. r²SCAN at 500 eV (PAW, Γ point, dipole correction) then relaxed it for up to 12 steps, towards 0.12 eV/Å. Atoms tagged 0 stayed where the potentials put them, and those tagged 2 moved as one body. The undoped stacks' and crystalline oxides' values were calculated beforehand in the DFT code, with the same PAW files. A threshold shift is the vacuum step of a blank, which is the same stack with a layer of HfO₂, less this stack's.", "check_against_measurements": "This method missed its check: for six elements, differences between mean shifts were 0.32 V off, where 0.25 was allowed and predicting no change gives 0.44. That supports a large change's direction, and not its size. The other quantities are unchecked. No measured shift was compared for Nb.", "limits": "There is no silicon channel, gate metal or fixed charge, and the layer was put at the interface by hand. The potentials have no explicit long-range electrostatics. PET-MAD's energies favour large dipoles more than r²SCAN's do, so it probably exaggerates differences between layers. The slab's free faces can set its gap. The melt's height is fixed by an assumed volume for each oxide, which the added thickness mostly repeats.", "note": "This is one small glass. Its step scatters from glass to glass by 0.6 to 1.2 V, depending on the layer, so only the mean of many is a prediction. A state's shares are as the DFT code divides it among the atoms, and another division would give other shares.", "zero_of_the_shifts": "The blank only adds HfO₂ to HfO₂, which should shift nothing, yet its vacuum step lies 0.26 ± 0.05 V from that of the stack with no layer, for an unknown cause. So the zero of these shifts is unsure by about that much, and those from the blank were mostly more negative than the measured ones. This layer's mean shift is negative from the blank and positive from the stack with no layer, so the calculation doesn't show which way it moves a threshold.", "threshold_shift_of_all_cells_V": {"mean": -0.201, "standard_error": 0.067, "cells": 128, "mean_from_the_stack_with_no_layer": 0.063}, "r2SCAN": {"vacuum_step_hafnia_less_silica_eV": -1.101, "slab_gap_eV": 3.654, "highest_filled_state_shares": {"O": 0.96, "Si": 0.0, "Hf": 0.04, "Ta": 0.0, "Nb": 0.0}, "lowest_empty_state_shares": {"O": 0.33, "Si": 0.0, "Hf": 0.07, "Ta": 0.04, "Nb": 0.57}, "threshold_shift_V": -0.392, "largest_force_left_eV_per_angstrom": 0.069, "dopants": {"Nb": {"effective_coordination_number": 4.73, "oxygen_bond_angstrom": 1.919, "share_of_its_oxygens_on_Si": 0.22, "share_of_its_oxygens_on_Hf": 0.61}, "Ta": {"effective_coordination_number": 4.49, "oxygen_bond_angstrom": 1.901, "share_of_its_oxygens_on_Si": 0.28, "share_of_its_oxygens_on_Hf": 0.5}}, "Si_O_Si_bridges": 42, "oxygens_on_one_Si": 12, "O_O_bonds": 0}, "HSE06_on_that_structure": {"vacuum_step_hafnia_less_silica_eV": -1.159, "slab_gap_eV": 4.754}, "structure_from_the_learned_potentials": {"cell_angstrom": [10.5, 10.5, 30.0], "elements": "O Si Si O O Si Si O O Si O O Si O O O O O Si O O O O O O O O O Si O O Si O O O Si Si O O O Si O O O Si O O Si O O Si Si Si O Si O O O O Si O O Si Si Si O Si Si O O O O Hf Hf O Hf Hf O O O Hf Hf O O O O O O O O O O Hf O O O Hf Hf Hf O O O O O O Hf O Hf O O O O O O O O O Hf Hf Hf O O O Hf O O O Hf O O Hf Hf Hf O O Hf O O Hf O O Hf O Hf O O O O O O O O O O O Ta Ta O Nb O Nb Ta Nb O Nb O O O O O O Ta", "tags": "1000101111101001001100001010101011101111000010000101110001101010001001101211121122121222121222211212211122211212112222212111111212112122221111221111111111111111111111111111", "positions_angstrom": [[10.07, 0.078, 10.045], [2.773, 7.508, 6.225], [5.548, 6.995, 7.029], [3.584, 1.217, 7.97], [1.951, 1.678, 10.51], [3.217, 6.475, 8.736], [0.871, 5.516, 10.325], [0.601, 2.212, 12.837], [3.938, 0.147, 10.5], [10.456, 1.884, 14.296], [8.504, 2.442, 9.347], [2.497, 7.604, 7.825], [1.644, 2.756, 11.707], [8.548, 8.969, 6.067], [0.393, 4.509, 6.804], [10.283, 6.82, 17.033], [6.854, 7.806, 7.541], [10.115, 5.268, 9.167], [3.349, 1.416, 9.642], [4.402, 1.902, 14.992], [9.142, 8.653, 8.638], [6.147, 5.694, 6.268], [2.276, 0.732, 5.838], [8.913, 0.657, 7.605], [1.053, 4.054, 10.966], [10.33, 0.14, 5.46], [0.47, 8.819, 12.689], [8.212, 4.478, 7.511], [8.672, 10.494, 10.867], [4.796, 1.503, 5.688], [8.621, 9.183, 11.755], [2.027, 4.667, 6.758], [5.334, 8.955, 11.969], [1.062, 2.064, 15.476], [3.962, 2.915, 9.864], [0.05, 9.358, 9.058], [5.396, 3.593, 9.695], [6.736, 7.293, 15.272], [2.954, 3.207, 12.636], [3.571, 10.394, 13.279], [6.69, 4.342, 6.968], [7.545, 0.778, 5.344], [4.416, 7.71, 6.073], [2.776, 3.269, 6.348], [1.85, 2.307, 16.886], [5.593, 3.934, 8.111], [2.401, 5.958, 5.79], [9.656, 5.201, 7.62], [9.346, 6.672, 7.009], [8.474, 1.398, 11.736], [8.824, 0.057, 6.072], [6.637, 4.859, 11.923], [1.232, 8.023, 11.504], [0.951, 8.444, 9.967], [1.202, 10.078, 6.165], [2.55, 5.073, 8.246], [4.798, 6.534, 8.39], [0.488, 6.54, 11.547], [5.652, 4.925, 10.614], [6.364, 1.635, 6.101], [6.332, 2.486, 10.449], [6.475, 1.238, 7.683], [7.914, 2.644, 10.853], [3.366, 1.736, 6.455], [7.773, 1.135, 8.667], [0.888, 9.844, 7.756], [3.853, 9.668, 11.85], [8.456, 7.984, 7.333], [6.737, 3.186, 5.856], [2.414, 6.29, 10.156], [7.45, 0.034, 9.794], [1.851, 8.677, 5.572], [6.335, 5.867, 19.157], [4.546, 2.244, 24.23], [7.815, 4.394, 19.051], [7.902, 3.167, 20.602], [1.081, 8.78, 20.51], [2.795, 1.096, 24.654], [7.935, 6.699, 17.846], [4.554, 7.237, 13.949], [2.793, 10.162, 23.127], [6.298, 10.16, 23.125], [5.676, 5.639, 17.146], [4.546, 3.497, 22.648], [2.793, 8.449, 11.681], [6.298, 8.787, 24.595], [9.796, 8.786, 24.606], [8.057, 8.749, 22.644], [4.839, 7.252, 19.344], [2.793, 6.348, 24.655], [2.723, 2.153, 20.615], [4.546, 0.772, 22.839], [9.793, 4.906, 23.131], [8.045, 6.025, 22.835], [6.297, 1.095, 24.653], [2.838, 10.05, 21.004], [8.178, 8.76, 20.536], [4.545, 7.495, 24.227], [4.626, 6.948, 15.974], [1.037, 8.749, 22.644], [8.048, 3.499, 22.646], [9.078, 1.66, 17.304], [6.63, 3.094, 16.685], [4.451, 4.686, 19.001], [1.045, 0.776, 22.838], [2.792, 4.908, 23.133], [4.544, 6.022, 22.84], [2.89, 6.252, 19.17], [6.156, 4.7, 20.988], [6.297, 3.537, 24.601], [7.39, 9.246, 13.878], [8.048, 0.776, 22.835], [6.252, 2.147, 20.545], [10.031, 7.568, 19.944], [1.044, 3.498, 22.651], [2.791, 8.788, 24.595], [6.295, 6.347, 24.654], [8.048, 2.242, 24.229], [6.295, 4.909, 23.13], [9.542, 5.78, 18.999], [4.546, 8.747, 22.644], [4.267, 2.245, 18.62], [9.844, 9.883, 21.073], [4.569, 3.258, 20.516], [7.573, 6.919, 20.275], [9.557, 2.055, 20.06], [9.794, 4.601, 20.872], [8.047, 7.495, 24.226], [5.903, 3.849, 12.991], [9.791, 3.535, 24.605], [3.467, 10.304, 15.304], [1.102, 3.584, 20.36], [1.042, 7.496, 24.228], [1.087, 5.217, 19.118], [9.792, 6.343, 24.656], [9.796, 10.157, 23.129], [9.795, 1.092, 24.656], [1.043, 6.023, 22.84], [4.464, 8.812, 20.533], [1.085, 0.044, 19.33], [1.82, 8.14, 18.609], [4.754, 3.761, 17.136], [2.795, 3.537, 24.606], [1.044, 2.242, 24.233], [4.212, 10.053, 18.945], [8.044, 4.106, 11.536], [2.801, 3.558, 16.698], [6.91, 6.355, 12.462], [9.944, 0.337, 14.288], [2.723, 7.48, 20.779], [8.257, 5.032, 15.352], [9.177, 2.748, 14.729], [3.053, 6.59, 17.11], [9.458, 7.851, 14.84], [8.303, 10.063, 18.977], [9.763, 0.643, 18.728], [6.156, 7.893, 13.302], [4.388, 4.746, 15.134], [0.966, 8.29, 16.944], [4.663, 9.0, 16.003], [8.365, 6.691, 16.012], [8.496, 3.295, 16.449], [9.329, 9.234, 13.592], [1.195, 2.369, 18.396], [2.938, 0.848, 19.157], [1.952, 9.0, 15.489], [6.31, 9.544, 20.988], [2.669, 0.851, 17.024], [9.662, 4.319, 17.44], [10.393, 9.712, 17.293], [2.773, 4.67, 20.942], [4.333, 3.374, 13.918]]}, "structure_after_r2SCAN": {"cell_angstrom": [10.5, 10.5, 30.0], "elements": "O Si Si O O Si Si O O Si O O Si O O O O O Si O O O O O O O O O Si O O Si O O O Si Si O O O Si O O O Si O O Si O O Si Si Si O Si O O O O Si O O Si Si Si O Si Si O O O O Hf Hf O Hf Hf O O O Hf Hf O O O O O O O O O O Hf O O O Hf Hf Hf O O O O O O Hf O Hf O O O O O O O O O Hf Hf Hf O O O Hf O O O Hf O O Hf Hf Hf O O Hf O O Hf O O Hf O Hf O O O O O O O O O O O Ta Ta O Nb O Nb Ta Nb O Nb O O O O O O Ta", "tags": "1000101111101001001100001010101011101111000010000101110001101010001001101211121122121222121222211212211122211212112222212111111212112122221111221111111111111111111111111111", "positions_angstrom": [[10.043, 0.047, 10.064], [2.773, 7.508, 6.225], [5.548, 6.995, 7.029], [3.584, 1.217, 7.97], [1.91, 1.689, 10.401], [3.217, 6.475, 8.736], [0.874, 5.537, 10.314], [0.535, 2.167, 12.695], [3.924, 0.168, 10.46], [10.353, 1.9, 14.143], [8.508, 2.421, 9.368], [2.497, 7.604, 7.825], [1.601, 2.739, 11.616], [8.548, 8.969, 6.067], [0.393, 4.509, 6.804], [10.187, 6.764, 16.85], [6.854, 7.806, 7.541], [10.115, 5.268, 9.167], [3.341, 1.435, 9.613], [4.376, 2.007, 15.0], [9.142, 8.653, 8.638], [6.147, 5.694, 6.268], [2.276, 0.732, 5.838], [8.913, 0.657, 7.605], [1.038, 4.07, 10.932], [10.33, 0.14, 5.46], [0.434, 8.879, 12.61], [8.212, 4.478, 7.511], [8.622, 10.432, 10.846], [4.796, 1.503, 5.688], [8.54, 9.103, 11.711], [2.027, 4.667, 6.758], [5.348, 9.013, 11.898], [0.896, 2.241, 15.334], [3.963, 2.925, 9.856], [0.05, 9.358, 9.058], [5.404, 3.59, 9.693], [6.687, 7.342, 15.16], [2.917, 3.142, 12.53], [3.591, 10.49, 13.202], [6.69, 4.342, 6.968], [7.545, 0.778, 5.344], [4.416, 7.71, 6.073], [2.776, 3.269, 6.348], [1.719, 2.405, 16.722], [5.593, 3.934, 8.111], [2.401, 5.958, 5.79], [9.656, 5.201, 7.62], [9.346, 6.672, 7.009], [8.417, 1.329, 11.732], [8.824, 0.057, 6.072], [6.672, 4.87, 11.898], [1.235, 8.052, 11.481], [0.979, 8.442, 9.932], [1.202, 10.078, 6.165], [2.55, 5.073, 8.246], [4.798, 6.534, 8.39], [0.497, 6.566, 11.532], [5.693, 4.93, 10.581], [6.364, 1.635, 6.101], [6.324, 2.468, 10.444], [6.475, 1.238, 7.683], [7.903, 2.61, 10.87], [3.366, 1.736, 6.455], [7.773, 1.135, 8.667], [0.888, 9.844, 7.756], [3.861, 9.704, 11.807], [8.456, 7.984, 7.333], [6.737, 3.186, 5.856], [2.43, 6.292, 10.158], [7.425, 0.005, 9.754], [1.851, 8.677, 5.572], [6.196, 5.885, 18.946], [4.408, 2.271, 23.989], [7.71, 4.446, 18.862], [7.79, 3.174, 20.368], [0.914, 8.782, 20.277], [2.657, 1.123, 24.413], [7.827, 6.683, 17.656], [4.556, 7.287, 13.784], [2.654, 10.188, 22.886], [6.16, 10.187, 22.884], [5.516, 5.64, 16.928], [4.407, 3.524, 22.407], [2.792, 8.488, 11.673], [6.16, 8.814, 24.354], [9.658, 8.813, 24.365], [7.918, 8.776, 22.402], [4.673, 7.29, 19.05], [2.655, 6.375, 24.414], [2.616, 2.16, 20.438], [4.408, 0.799, 22.598], [9.655, 4.933, 22.89], [7.907, 6.052, 22.594], [6.158, 1.122, 24.412], [2.692, 10.061, 20.757], [8.005, 8.8, 20.297], [4.407, 7.522, 23.986], [4.51, 6.98, 15.8], [0.899, 8.776, 22.402], [7.91, 3.526, 22.405], [9.025, 1.619, 17.0], [6.549, 3.098, 16.522], [4.326, 4.704, 18.786], [0.906, 0.803, 22.597], [2.654, 4.935, 22.892], [4.406, 6.049, 22.599], [2.772, 6.281, 18.949], [6.012, 4.722, 20.758], [6.159, 3.564, 24.36], [7.382, 9.318, 13.86], [7.909, 0.802, 22.594], [6.132, 2.173, 20.316], [9.852, 7.551, 19.752], [0.906, 3.524, 22.41], [2.653, 8.815, 24.354], [6.157, 6.374, 24.413], [7.909, 2.269, 23.988], [6.157, 4.936, 22.889], [9.454, 5.755, 18.768], [4.408, 8.774, 22.402], [4.137, 2.262, 18.42], [9.699, 9.908, 20.81], [4.462, 3.277, 20.295], [7.289, 7.017, 20.094], [9.346, 2.004, 19.759], [9.686, 4.577, 20.632], [7.909, 7.522, 23.985], [5.912, 3.877, 12.956], [9.653, 3.561, 24.364], [3.413, 10.35, 15.214], [1.013, 3.609, 20.144], [0.904, 7.522, 23.987], [0.979, 5.226, 18.886], [9.654, 6.37, 24.414], [9.657, 10.184, 22.888], [9.657, 1.118, 24.415], [0.905, 6.05, 22.598], [4.336, 8.836, 20.277], [0.944, 0.067, 19.092], [1.683, 8.148, 18.427], [4.637, 3.724, 16.937], [2.657, 3.564, 24.365], [0.906, 2.269, 23.992], [4.065, 10.087, 18.705], [8.061, 4.077, 11.532], [2.675, 3.655, 16.553], [6.951, 6.382, 12.39], [9.939, 0.337, 14.253], [2.589, 7.485, 20.56], [8.088, 5.009, 15.11], [9.013, 2.729, 14.441], [2.83, 6.717, 16.83], [9.441, 7.798, 14.691], [8.133, 10.021, 18.669], [9.605, 0.583, 18.449], [6.189, 7.935, 13.21], [4.22, 4.806, 14.921], [0.934, 8.205, 16.705], [4.594, 9.032, 15.883], [8.308, 6.639, 15.841], [8.383, 3.274, 16.184], [9.294, 9.25, 13.539], [1.111, 2.444, 18.25], [2.779, 0.868, 18.976], [1.906, 9.045, 15.301], [6.156, 9.619, 20.749], [2.507, 0.929, 16.83], [9.533, 4.296, 17.19], [10.334, 9.609, 17.09], [2.654, 4.701, 20.706], [4.294, 3.387, 13.793]]}, "run_times": ["melt and quench of 2 cells with the learned potential PET-MAD, 64 runs (172 atoms): 2,566 to 5,999 s each on 4 vCPUs (AMD EPYC, Intel Xeon).", "r²SCAN relaxation, 128 runs (172 atoms): 135 to 1,030 s each on 16 vCPUs (AMD EPYC, Intel Xeon).", "HSE06 single point, 4 runs (172 atoms): 442 to 1,088 s each on 16 vCPUs (AMD EPYC, Intel Xeon)."]}